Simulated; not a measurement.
{"formula": "Ba3Mn2ZrO9", "space_group": "P6_3/mmc", "property": "band gap and magnetic moments under pressure", "method": {"name": "r²SCAN+U (U = 1.7 eV on Mn), from cells of slightly less and more volume with the shape and atoms relaxed, at 0 K", "program": "dft", "known_error": "In our tests of r²SCAN on nine mostly stiff crystals without moments, the gap's dE/d ln V was on average 1.0 eV from the measured one and its dE/dP 7 meV per GPa, though a soft crystal's error per GPa can be many times that, and those tests say nothing of a magnet's slopes."}, "notes": ["The remaining notes are on the crystal's structure and ground state.", "In our tests on oxides, the gap in r²SCAN with a U missed measured ones by 0.5 eV on average, and was about as often too wide as too narrow.", "r²SCAN+U can choose the wrong magnetic order, or give one to a crystal that really has none."], "structure": {"cell": {"a": 5.741, "c": 14.043}, "sites": [["Ba", "2b", 0, 0, 0.25], ["Ba", "4f", "1/3", "2/3", 0.0951], ["Mn", "4f", "1/3", "2/3", 0.6591], ["Zr", "2a", 0, 0, 0], ["O", "6h", 0.5219, 0.0438, 0.25], ["O", "12k", 0.1728, 0.3456, 0.5849]], "relaxed_in": "r²SCAN+U (U = 1.7 eV on Mn)", "starting_structure": "a guess, made by putting other elements into another crystal's structure, and relaxing or resizing it with learned potentials"}, "values": {"gap_slope_with_pressure_meV_per_GPa": 29.9, "gap_slope_with_log_volume_eV": -4.32, "least_direct_gap_slope_with_log_volume_eV": -4.32, "log_moment_slope_with_log_volume": 0.43, "hydrostatic_bulk_modulus_GPa": 144}, "ground_state": {"method": "r²SCAN+U", "program": "dft", "energy_above_hull_meV_per_atom": 1, "band_gap_eV": 2.76, "magnetic_order": "antiferromagnetic"}, "notes_on_the_results": {"notes": ["With 2% less and more volume (steps of 0.02 in ln V), and the shape and atoms relaxed, in the same magnetic order, the pressure changes by +3.03 and −2.75 GPa, which is a bulk modulus of 144 GPa. Each 1% of volume changes a by 0.35% and c by 0.30%.", "The r²SCAN+U gap changes by +86 meV when squeezed and by −87 meV when stretched, so dE/d ln V is −4.32 eV and dE/dP is 29.9 meV per GPa.", "The gap stays direct, so the least direct gap has nearly the same slope.", "The integral of the spin density's size, which is 0.45 μB per atom, changes by −0.83% when squeezed and by +0.87% when stretched, so d ln m/d ln V is 0.43."]}, "run_times": {"this_property": ["r²SCAN+U relaxation in a fixed cell, 5 runs (30 atoms, 147 k-points, spin-polarised): from 41 s (3 steps) to 2.0 min (5 steps) on 16 vCPUs (AMD EPYC), summing to 5.2 min.", "r²SCAN+U single point with band energies, 3 runs (30 atoms, 147 k-points, spin-polarised): from 29 s (bands at 20 k-points) to 40 s (bands at 34 k-points) on 16 vCPUs (AMD EPYC), summing to 1.7 min.", "Together these used 1.8 vCPU-hours."]}}